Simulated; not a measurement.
{"material": "Fm-3m NdTe(100) on Pm-3m LaSn₃(100)", "family": "joints between two conductors", "design": {"substrate": "LaSn3", "film": "NdTe", "fit": 1}, "method": "One abrupt interface between two stoichiometric slabs in vacuum, at 0 K, with the film strained to the substrate. Indices are on the axes of each space group's standard setting. Each crystal was relaxed beforehand in r²SCAN+rVV10 in VASP. The learned potential PET-MAD ranked its faces and endings, and with D3 chose the arrangement, and but for magnetic metals and some other magnets set the film's thinning and inner displacements and each slab's far face, which DFT holds as they are. r²SCAN+rVV10 in our DFT code (PAW, 480 eV, dipole correction) relaxed up to 6 Å on each side of the interface, and the same atoms of each slab alone, for up to three pairs of endings. The values are those of the pair with the highest work of separation less the cost of its two cuts, which is the potential's less what the bare slabs gain in DFT.", "check_against_measurements": {"summary": "The works were compared with published values for 30 pairs. The 6 pairs of solid elements, whose values rest on estimated surface energies, were 0.27 J/m² off (root mean square), but the 24 of a metal on a carbide, nitride or boride, mostly measured as liquid drops and then raised by 28% (the median by which the solid metals' calculated surface energies exceed their liquids' measured surface tensions), were 1.3 J/m² too high on average, and their differences hardly beat predicting none (1.15 against 1.26 J/m²). The work functions of 41 faces, nearly all of elements, were 0.31 eV off, and 0.11 eV too low on average. Works between other compounds, and the distance, are unchecked. About a fifth of the library was added after this comparison: most of its magnets, ordered alloys and semimetals, every crystal of over 24 atoms, and those with Pr, Nd or a noble gas.", "properties": {"work of separation": {"bar": "missed, with an error in a change of 1.18 J/m², against a bar of 0.45 and 1.44 for predicting no change", "least_change_taken_as_resolved": "1.45 J/m²"}, "contact potential": {"bar": "missed, with an error in a change of 0.41 eV, against a bar of 0.30 and 0.82 for predicting no change", "least_change_taken_as_resolved": "0.45 eV"}}}, "warnings": ["The 4f electrons of Nd are held in the core, as for a trivalent atom, by pslibrary's PAW files with an added f projector that was set by agreement with VASP.", "Nothing tests how far the two crystals would react in time, or whether this interface could be grown. Other faces, endings or oxygen contents can give very different values."], "substrate": {"formula": "LaSn3", "space_group": "Pm-3m", "lattice_lengths_A": [4.781, 4.781, 4.781], "face": "(100)", "cells_in_the_ending": 1, "outer_planes_before_relaxing": "Sn₂, LaSn at 2.4 Å", "on_the_relaxed_bare_face": "each element's outermost atom lies at a depth of 0.0 Å for Sn and 2.6 Å for La", "bare_work_function_eV": 4.49}, "film": {"formula": "NdTe", "space_group": "Fm-3m", "lattice_lengths_A": [6.339, 6.339, 6.339], "face": "(100)", "cells_in_the_ending": 1, "outer_planes_before_relaxing": "NdTe, NdTe at 3.2 Å", "on_the_relaxed_bare_face": "each element's outermost atom lies at a depth of 0.0 Å for Te and 0.8 Å for Nd", "note": "The lattice lengths are the unstrained crystal's, and the bare levels the strained film's.", "bare_work_function_eV": 3.62}, "fit": "5 cells of NdTe(100) on 4 of LaSn₃(100), with [031] along [010], in 91.4 Å² and 88 atoms; the film is strained by −4.6% and −4.6% in the plane and +0.4% along its normal", "values": {"work_of_separation_J_per_m2": 1.22, "shortest_distance_across_A": 3.2, "contact_potential_eV": -0.86}, "standard_errors": {}, "definitions": {"work_of_separation_J_per_m2": "The energy to part the interface into two relaxed slabs, with the film still strained.", "shortest_distance_across_A": "The shortest distance between an atom of the substrate and one of the film.", "contact_potential_eV": "The film's work function less the substrate's, on the bare faces that join."}, "search": ["the learned potential PET-MAD, with D3's dispersion, relaxed 32 placings of 2 pairs of endings, and has a work of separation of 1.37 J/m² for this one", "LaSn₃ ends, before relaxing and in one cell of its face, in Sn₂, LaSn at 2.4 Å", "NdTe ends, before relaxing and in one cell of its face, in NdTe, NdTe at 3.2 Å", "the potential has no spin, and was given La in place of Nd"], "other_endings": ["in the same DFT with LaSn₃ ending in LaSn, Sn₂ at 2.4 Å, which ranks 0.54 J/m² behind: contact potential +0.30 eV and work of separation 0.71 J/m², with a bare work function of 3.33 eV for LaSn₃ and Te–Sn nearest across (its joined cell's furthest atom, of Te, moved 0.36 Å)"], "bonding": "shortest distance across 3.20 Å (Nd–Sn, the film's atom first); contacts within 1.17 times their covalent radii and 0.7 Å of both atoms' shortest: Nd–Sn 17.5 per nm² at 3.20–3.38 Å", "structure": {"cell_A": [[9.562, 0.0, 0.0], [0.0, 9.562, 0.0], [0.0, 0.0, 40.32]], "symbols": "La Sn Sn Sn La Sn Sn Sn La Sn Sn Sn La Sn Sn Sn La Sn Sn Sn La Sn Sn Sn La Sn Sn Sn La Sn Sn Sn La Sn Sn Sn La Sn Sn Sn La Sn Sn Sn La Sn Sn Sn Nd Te Nd Te Nd Te Nd Te Nd Te Nd Te Nd Te Nd Te Nd Te Nd Te Nd Te Nd Te Nd Te Nd Te Nd Te Nd Te Nd Te Nd Te Nd Te Nd Te", "substrate_atoms": 48, "positions_from_the_learned_potential_A": [[9.55, 0.0, 7.36], [2.38, 2.39, 7.36], [0.0, 2.39, 9.62], [2.39, 0.0, 9.62], [0.0, 0.0, 11.96], [2.39, 2.39, 11.96], [0.0, 2.39, 14.35], [2.39, 0.0, 14.35], [9.56, 9.56, 16.52], [2.4, 2.41, 16.58], [8.7, 1.99, 19.11], [1.98, 0.86, 19.11], [9.55, 4.78, 7.36], [2.38, 7.17, 7.36], [0.0, 7.17, 9.62], [2.39, 4.79, 9.62], [0.0, 4.78, 11.96], [2.39, 7.17, 11.96], [0.0, 7.17, 14.35], [2.39, 4.78, 14.35], [9.56, 4.79, 16.88], [2.41, 7.16, 16.58], [0.87, 7.58, 19.11], [2.57, 4.3, 19.09], [4.77, 0.0, 7.36], [7.16, 2.39, 7.36], [4.78, 2.39, 9.62], [7.17, 0.0, 9.62], [4.78, 0.0, 11.96], [7.17, 2.39, 11.96], [4.78, 2.39, 14.35], [7.17, 0.0, 14.35], [4.78, 0.01, 16.88], [7.16, 2.41, 16.58], [5.25, 2.56, 19.09], [7.58, 8.7, 19.12], [4.77, 4.78, 7.36], [7.16, 7.17, 7.36], [4.78, 7.17, 9.62], [7.17, 4.79, 9.62], [4.78, 4.78, 11.96], [7.17, 7.17, 11.96], [4.78, 7.17, 14.35], [7.17, 4.78, 14.35], [4.79, 4.78, 16.6], [7.15, 7.16, 16.58], [4.3, 7.0, 19.08], [7.01, 5.26, 19.09], [7.66, 3.83, 32.31], [8.61, 6.7, 32.96], [8.61, 6.69, 29.53], [7.66, 3.83, 29.17], [7.66, 3.83, 25.92], [8.62, 6.7, 26.17], [8.59, 6.69, 21.67], [7.65, 3.83, 22.76], [0.01, 0.0, 32.31], [0.96, 2.87, 32.96], [0.96, 2.87, 29.53], [0.01, 0.0, 29.17], [0.01, 0.0, 25.91], [0.97, 2.87, 26.18], [0.98, 2.88, 21.66], [0.0, 0.0, 22.74], [3.83, 1.92, 32.31], [4.79, 4.78, 32.96], [4.79, 4.78, 29.53], [3.83, 1.91, 29.17], [3.84, 1.91, 25.92], [4.79, 4.78, 26.2], [4.79, 4.79, 21.51], [3.82, 1.92, 22.76], [5.74, 7.65, 32.31], [6.7, 0.96, 32.96], [6.7, 0.96, 29.53], [5.74, 7.65, 29.17], [5.75, 7.65, 25.92], [6.71, 0.96, 26.16], [6.69, 0.98, 21.67], [5.74, 7.65, 22.76], [1.92, 5.74, 32.31], [2.87, 8.61, 32.96], [2.88, 8.61, 29.53], [1.92, 5.74, 29.17], [1.92, 5.74, 25.9], [2.88, 8.61, 26.18], [2.88, 8.6, 21.66], [1.92, 5.75, 22.74]], "relaxed_positions_A": [[9.55, 0.0, 7.36], [2.38, 2.39, 7.36], [0.0, 2.39, 9.62], [2.39, 0.0, 9.62], [0.0, 0.0, 11.96], [2.39, 2.39, 11.96], [0.0, 2.39, 14.35], [2.39, 0.0, 14.35], [9.56, 9.56, 16.62], [2.41, 2.4, 16.65], [8.75, 2.02, 19.23], [2.02, 0.82, 19.23], [9.55, 4.78, 7.36], [2.38, 7.17, 7.36], [0.0, 7.17, 9.62], [2.39, 4.79, 9.62], [0.0, 4.78, 11.96], [2.39, 7.17, 11.96], [0.0, 7.17, 14.35], [2.39, 4.78, 14.35], [9.56, 4.78, 16.91], [2.4, 7.16, 16.65], [0.82, 7.54, 19.23], [2.52, 4.33, 19.2], [4.77, 0.0, 7.36], [7.16, 2.39, 7.36], [4.78, 2.39, 9.62], [7.17, 0.0, 9.62], [4.78, 0.0, 11.96], [7.17, 2.39, 11.96], [4.78, 2.39, 14.35], [7.17, 0.0, 14.35], [4.78, 0.0, 16.91], [7.16, 2.41, 16.65], [5.23, 2.52, 19.2], [7.54, 8.75, 19.23], [4.77, 4.78, 7.36], [7.16, 7.17, 7.36], [4.78, 7.17, 9.62], [7.17, 4.79, 9.62], [4.78, 4.78, 11.96], [7.17, 7.17, 11.96], [4.78, 7.17, 14.35], [7.17, 4.78, 14.35], [4.78, 4.78, 16.71], [7.16, 7.16, 16.65], [4.34, 7.05, 19.2], [7.05, 5.23, 19.2], [7.65, 3.83, 32.21], [8.61, 6.7, 32.86], [8.61, 6.69, 29.44], [7.65, 3.83, 29.07], [7.66, 3.83, 25.93], [8.61, 6.69, 26.05], [8.56, 6.71, 21.72], [7.67, 3.84, 22.79], [0.0, 0.0, 32.21], [0.96, 2.87, 32.86], [0.96, 2.87, 29.44], [0.01, 0.0, 29.07], [0.01, 0.0, 25.93], [0.96, 2.87, 26.04], [1.01, 2.86, 21.72], [0.0, 0.0, 22.79], [3.83, 1.92, 32.21], [4.78, 4.78, 32.86], [4.79, 4.78, 29.44], [3.83, 1.91, 29.07], [3.83, 1.91, 25.93], [4.79, 4.78, 26.06], [4.78, 4.78, 21.55], [3.84, 1.9, 22.79], [5.74, 7.65, 32.21], [6.7, 0.96, 32.86], [6.7, 0.96, 29.44], [5.74, 7.65, 29.07], [5.74, 7.65, 25.93], [6.7, 0.96, 26.04], [6.71, 1.01, 21.72], [5.73, 7.66, 22.79], [1.92, 5.74, 32.21], [2.87, 8.61, 32.86], [2.87, 8.61, 29.44], [1.92, 5.74, 29.07], [1.92, 5.74, 25.93], [2.87, 8.61, 26.05], [2.86, 8.56, 21.72], [1.9, 5.73, 22.79]], "largest_force_eV_per_A": 0.01}, "run_times": ["structure search with the learned potential PET-MAD and D3 (88 atoms): 113 s on 16 vCPUs (AMD EPYC).", "r²SCAN+rVV10 relaxation of a slab in our DFT code, 5 runs (40 to 88 atoms): 107 to 698 s each on 16 vCPUs (Intel Xeon).", "r²SCAN+rVV10 single point of a slab in our DFT code, 5 runs (40 to 88 atoms): 75 to 441 s each on 16 vCPUs (Intel Xeon)."]}